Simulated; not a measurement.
{"material": "amorphous Sb₁₅Se₅₄S₃₁", "nominal_atomic_percent": {"S": 31.0, "Sb": 15.0, "Se": 54.0}, "how_its_cells_were_made": "A learned potential (a NEP) cooled 6 melts of about 100 atoms (starting temperature 1200 K) at 0.7 K/ps, under 0.3 GPa, and another, PET-MAD, annealed them. VASP, in r²SCAN+rVV10 without spin, then relaxed each glass's atoms and volume at 0 K. The melts were cooled under a load, which was chosen to bring six trial glasses near their measured densities. So fast a quench leaves more disorder than a real glass has, and the composition may really crystallise or unmix.", "cell": "Number 4 of 6. One cell's values scatter about the glass's.", "atoms_in_the_cell": {"S": 31, "Sb": 16, "Se": 55}, "structure": {"method": "A learned potential's quench, last relaxed in r²SCAN+rVV10 by our DFT code.", "cubic_cell_side_angstrom": 14.424, "positions_angstrom": {"S": [[5.08, 0.63, 7.63], [0.9, 7.81, 13.25], [12.96, 6.83, 7.6], [1.54, 6.89, 5.03], [0.84, 9.25, 0.29], [3.22, 11.94, 5.84], [6.73, 8.02, 1.77], [12.34, 4.92, 4.76], [1.49, 11.86, 9.76], [8.78, 4.19, 13.18], [0.11, 1.78, 4.83], [1.69, 8.52, 8.02], [12.82, 3.58, 9.34], [3.49, 7.33, 2.39], [2.08, 2.5, 13.34], [0.72, 14.37, 11.85], [1.54, 7.05, 3.04], [8.97, 8.94, 4.1], [8.88, 2.14, 12.95], [5.93, 2.14, 3.9], [9.91, 8.13, 0.86], [6.99, 8.81, 6.99], [9.46, 2.47, 9.27], [1.14, 0.07, 1.3], [11.2, 1.64, 5.86], [0.02, 12.01, 6.61], [12.81, 10.42, 9.8], [12.92, 12.35, 1.01], [13.25, 5.42, 0.37], [6.42, 8.14, 12.91], [8.7, 4.13, 5.56]], "Sb": [[0.97, 11.87, 12.18], [10.8, 4.23, 10.59], [11.18, 7.82, 9.26], [13.11, 12.58, 8.58], [1.96, 1.86, 6.44], [13.23, 9.92, 6.13], [10.92, 4.01, 6.65], [1.08, 12.66, 3.01], [11.67, 10.58, 2.23], [9.13, 1.96, 4.51], [2.22, 14.28, 9.95], [3.79, 9.73, 8.64], [14.1, 5.69, 9.42], [3.35, 9.25, 0.69], [6.76, 10.54, 13.05], [9.33, 11.14, 10.14]], "Se": [[11.35, 5.0, 1.35], [12.33, 14.19, 2.2], [3.13, 4.09, 0.12], [8.73, 12.78, 2.2], [8.38, 0.17, 6.34], [6.96, 4.66, 14.29], [12.16, 0.73, 12.81], [3.57, 8.66, 11.04], [6.17, 14.08, 5.86], [3.12, 4.85, 8.3], [1.23, 4.33, 6.96], [6.89, 14.24, 11.24], [2.95, 13.78, 4.58], [13.67, 9.66, 3.59], [11.82, 3.51, 3.13], [1.17, 8.77, 11.28], [6.2, 10.16, 1.31], [11.98, 8.84, 0.37], [9.43, 5.88, 9.02], [10.38, 1.25, 14.33], [4.93, 0.49, 12.35], [9.55, 10.38, 7.62], [4.91, 4.28, 6.89], [9.86, 9.18, 11.6], [2.52, 1.5, 2.25], [0.58, 3.55, 12.14], [7.74, 0.26, 1.24], [13.06, 3.57, 13.43], [5.69, 4.18, 3.08], [12.88, 11.08, 11.91], [5.68, 0.57, 2.31], [0.47, 0.86, 8.32], [12.46, 6.75, 11.25], [11.15, 11.89, 6.76], [5.86, 5.89, 10.16], [3.66, 5.6, 12.89], [6.2, 12.84, 9.47], [4.23, 11.35, 12.67], [6.6, 10.99, 6.43], [6.74, 10.58, 10.08], [7.57, 7.3, 11.12], [10.54, 13.51, 3.57], [6.85, 8.14, 3.95], [1.51, 9.07, 5.91], [5.33, 4.28, 11.74], [3.21, 11.41, 2.13], [10.13, 7.44, 3.0], [6.0, 2.55, 8.07], [5.08, 7.82, 7.41], [7.73, 4.83, 2.17], [4.85, 10.79, 4.84], [10.79, 14.0, 11.24], [10.86, 0.77, 9.23], [4.48, 13.3, 14.01], [1.1, 3.05, 3.33]]}}, "density": {"method": "The volume that VASP's r²SCAN+rVV10 gave after the learned potential's quench.", "known_error": "It was about 4% under the measured density in 32 chalcogenide glasses and films.", "g_per_cm3": 4.03}, "thermal_conductivity": {"method": "Calculated by the harmonic theory of Allen and Feldman, in r²SCAN+rVV10 without spin, by our plane-wave PAW DFT code. That relaxed the cell's atoms again at its volume, to 0.003 eV/Å, and found its force constants by perturbation theory, at 300 eV and Γ. They were interpolated to 4×4×4 wavevectors, with the long-ranged forces of the Born charges. A mode's diffusivity sums its couplings to the others by the heat flux, and we gave that sum's delta function a Gaussian's standard deviation of 0.38 meV, which is four spacings of the lower half of the modes. The modes have Bose–Einstein statistics, and the structure is frozen at every temperature. Anharmonicity, the long free paths of sound waves, any electrons' heat and a film's interfaces are left out.", "known_error": "It usually reads low, and it failed its check on changes. For about 35 chalcogenide glasses and films at room temperature, it gave a median of about 0.75 of the measured value, and 0.6 to 1.15 for eight in ten. Most bulk selenides read about 0.7, as did Ge₂Sb₂Te₅, the best-measured film, while one laboratory's films and two Te-rich glasses mostly read high. It followed the changes among bulk Ge–Ga–Se glasses, but among like tellurides it did worse than assuming none. Other temperatures are unchecked, and many such glasses soften or crystallise below 600 K.", "at_300_k_w_per_m_k": 0.142, "along_x_y_and_z_at_300_k_w_per_m_k": [0.152, 0.137, 0.136], "by_temperature_w_per_m_k": {"100 K": 0.131, "150 K": 0.137, "200 K": 0.14, "250 K": 0.141, "300 K": 0.142, "400 K": 0.142, "500 K": 0.143, "600 K": 0.143}}, "run_times": ["r²SCAN+rVV10 relaxation, perturbation theory with a field and Allen–Feldman sums in our DFT code (102 atoms): 1,017 s on 16 vCPUs (AMD EPYC)."]}